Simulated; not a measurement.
{"formula": "LaPd2Zn2", "space_group": "C2/m", "property": "relaxed structure and formation energy", "method": {"name": "r²SCAN", "program": "dft", "known_error": "On alloys and other crystals with few anions or none in our tests, it missed measured formation enthalpies by 0.05 eV per atom and volumes by 1.5% on average. Its competing phases and elements may have used any of our builds. Put on one zero, their energies agreed within 0.13 meV per atom in nine of ten, but about one magnetic run in fifty ended in another state."}, "notes": ["The hull is built from a list of measured and predicted phases of these elements, in the same method. Most of those were relaxed by a learned potential and then loosely by DFT, which in a few left the potential's cell as it was.", "In our tests the cohesive energies of 22 transition metals missed by 0.4 eV per atom on average, and a compound carries its elements' errors in proportion.", "The states at the Fermi level are averaged over about 0.1 eV.", "The formation energy is relative to double hcp La, fcc Pd (ferromagnetic in r²SCAN, unlike the real metal; the moments lower that metal by about 10 meV per Pd atom) and hcp Zn.", "Our list of phases has no other structure of this formula, so none was compared."], "structure": {"cell": {"a": 5.987, "b": 6.904, "c": 5.358, "beta": 118.64}, "sites": [["La", "2a", 0, 0, 0], ["Pd", "4h", 0, 0.2223, 0.5], ["Zn", "4i", 0.3865, 0, 0.7296]], "relaxed_in": "r²SCAN", "before_relaxation": {"source": "a calculated one from the Alexandria database", "space_group": "C2/m", "cell": {"a": 6.089, "b": 6.965, "c": 5.391, "beta": 119.36}, "sites": [["La", "2a", 0, 0, 0], ["Pd", "4h", 0, 0.2185, 0.5], ["Zn", "4i", 0.3898, 0, 0.7292]]}}, "values": {"formation_energy_eV_per_atom": -0.645, "energy_above_hull_meV_per_atom": 52, "cohesive_energy_eV_per_atom": 3.66, "band_gap_eV": 0.0, "states_at_fermi_level_per_eV_per_atom": 0.53, "unenhanced_sommerfeld_coefficient_mJ_per_K2_per_mol_of_atoms": 1.25, "density_g_per_cm3": 8.25, "volume_Å3_per_atom": 19.43, "magnetic_order": "none", "dimensions_of_bonding": 3, "is_polar": false, "nearest_neighbours_Å": {"Pd–Zn": 2.54, "La–Pd": 3.09}, "neighbours": {"La": "8 Pd (4 at 3.09 and 4 at 3.48 Å) and 10 Zn at 3.24 to 3.68 Å", "Pd": "4 Zn (2 at 2.54 and 2 at 2.55 Å), 3 Pd (2 at 3.02 and 1 at 3.07 Å) and 4 La (2 at 3.09 and 2 at 3.48 Å)", "Zn": "4 Pd (2 at 2.54 and 2 at 2.55 Å), 1 Zn at 2.54 Å and 5 La at 3.24 to 3.68 Å [1 more Zn at 3.33 Å]"}, "lowest_mixture_of_other_formulas": [{"formula": "LaPd2Zn3", "space_group": "P6/mmm", "share_of_atoms": 0.654, "formation_energy_eV_per_atom": -0.64, "structure_is_by_analogy": true}, {"formula": "La6Pd13Zn4", "space_group": "Im-3m", "share_of_atoms": 0.279, "formation_energy_eV_per_atom": -0.825, "structure_is_from": "the Materials Project"}, {"formula": "La3Pd4Zn4", "space_group": "Immm", "share_of_atoms": 0.067, "formation_energy_eV_per_atom": -0.721, "structure_is_from": "the Materials Project"}], "energy_above_that_mixture_meV_per_atom": 52}, "notes_on_the_results": {"notes": ["DFT reaches this structure both by itself and after a learned potential has taken the relaxation's first steps. No distortion of lower symmetry was looked for, except any that an order of spins or orbitals brings, so the crystal may be unstable against one.", "No lower state came from starting with parallel or opposed spins."]}, "run_times": {"relaxation_and_ground_state": ["The learned potential PET-MAD, first guess at the structure, which DFT may not use (5 atoms): 10 s on 4 vCPUs (Intel Xeon).", "r²SCAN single point, 9 runs (5 atoms): from 5 s (360 k-points, light settings) to 20 s (972 k-points) on 4 vCPUs (Intel Xeon), summing to 86 s.", "r²SCAN single point, 4 runs (10 atoms, spin-polarised, light settings): from 10 s to 18 s (both of those: 180 k-points) on 16 vCPUs (Intel Xeon), summing to 58 s.", "r²SCAN relaxation (5 atoms, 384 k-points, 14 steps): 23 s on 16 vCPUs (Intel Xeon).", "r²SCAN relaxation (5 atoms, 160 k-points, 4 steps): 9 s on 4 vCPUs (Intel Xeon).", "r²SCAN single point with band energies (5 atoms, 504 k-points, bands at 631 k-points): 13 s on 16 vCPUs (Intel Xeon).", "Together these used 32 vCPU-minutes."]}}